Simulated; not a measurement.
{"formula": "C12H18IN", "space_group": "P2_1", "property": "spin–orbit splittings at the band edges", "method": {"name": "r²SCAN with spin–orbit coupling", "program": "dft", "known_error": "In our tests on 11 semiconductors with no atom heavier than tellurium, r²SCAN's split-off energies were typically 5% under the measured ones (in Carrier and Wei, arXiv:cond-mat/0403409), while its gaps are usually too narrow, and its spin splittings have had only one test against measurement (Sakano et al., arXiv:1205.3005)."}, "notes": ["The bands, and so the gap, were made self-consistent with spin–orbit coupling, with no atom moved.", "Coordinates of k are in the reciprocal axes of the conventional cell.", "The remaining notes are on the crystal's structure and ground state.", "In a crystal of molecules, the gap in r²SCAN+rVV10 was typically 35 to 45% narrower than by G₀W₀ in our tests.", "With spin–orbit coupling a gap in r²SCAN+rVV10 is usually too narrow, so it needn't be nearer the real one than the gap without."], "values": {"r²SCAN_gap_without_the_coupling_eV": 3.71, "r²SCAN_gap_with_the_coupling_eV": 3.47, "valence_top_at": "near k = (0.08, 0, −0.25)", "conduction_bottom_at": "zone-boundary point k = (0.5, 0, −0.5)", "valence_spin_splitting_meV": 22, "valence_spin_splitting_coefficient_α_eV_Å": 0.08, "conduction_spin_splitting_meV": 0, "conduction_spin_splitting_coefficient_α_eV_Å": "under 0.05"}, "structure": {"cell": {"a": 8.496, "b": 7.506, "c": 9.664, "beta": 97.22}, "sites": [["C", "2a", 0.0283, 0, 0.1341], ["C", "2a", 0.1318, 0.0119, 0.378], ["C", "2a", 0.2811, 0.1597, 0.2088], ["C", "2a", 0.2879, 0.7709, 0.0782], ["C", "2a", 0.2867, 0.8384, 0.2268], ["C", "2a", 0.2957, 0.6137, 0.6057], ["C", "2a", 0.2948, 0.4295, 0.5903], ["C", "2a", 0.3996, 0.6128, 0.0736], ["C", "2a", 0.4263, 0.3282, 0.643], ["C", "2a", 0.4284, 0.7016, 0.6727], ["C", "2a", 0.4403, 0.1007, 0.2769], ["C", "2a", 0.4419, 0.9156, 0.2905], ["H", "2a", 0.0381, 0.6188, 0.8435], ["H", "2a", 0.0378, 0.3798, 0.8466], ["H", "2a", 0.056, 1.0035, 0.0271], ["H", "2a", 0.0596, 0.8956, 0.3934], ["H", "2a", 0.0646, 0.1341, 0.386], ["H", "2a", 0.1676, 0.7294, 0.0384], ["H", "2a", 0.1922, 0.6906, 0.5651], ["H", "2a", 0.1909, 0.3645, 0.5363], ["H", "2a", 0.2383, 0.0122, 0.453], ["H", "2a", 0.231, 0.2781, 0.2524], ["H", "2a", 0.2399, 0.7341, 0.2893], ["H", "2a", 0.2761, 0.1768, 0.0958], ["H", "2a", 0.3206, 0.8776, 0.01], ["H", "2a", 0.3694, 0.5074, 0.1438], ["H", "2a", 0.3892, 0.5581, 0.9681], ["H", "2a", 0.4249, 0.1846, 0.6311], ["H", "2a", 0.4271, 0.8453, 0.6842], ["H", "2a", 0.4765, 0.1495, 0.8953], ["N", "2a", 0.1772, 0.0016, 0.2333], ["I", "2a", 0.0587, 0.0135, 0.7332]], "relaxed_in": "r²SCAN+rVV10", "starting_structure": "a measured one from the Crystallography Open Database"}, "ground_state": {"method": "r²SCAN+rVV10", "program": "dft", "energy_above_hull_meV_per_atom": 126, "magnetic_order": "none"}, "notes_on_the_results": {"notes": ["Without the coupling, the conduction edge at the zone-boundary point k = (0.5, 0, −0.5) has three levels within 94 meV. With it, the second pair of levels there lies 71 meV higher than the first, and the third 94 meV higher. The closest fit to one threefold level has a split-off energy of 4.4 meV. That doesn't count as a value, since unrelated levels can fit so small an energy by chance.", "Without the coupling, the valence edge isn't a threefold level that lies clear of the other bands, so it gets no split-off energy.", "Spins at the valence edge: the band's two branches lie 22 meV apart. The edge lies 0.168 Å⁻¹ from Γ, where time reversal makes them meet, and 4.9 meV higher than the band there. Near Γ they part by 2αk, with a linear coefficient α of 0.08 eV Å along [2 0 3] and next to nothing across it. The spins keep mostly to one axis, roughly along [3 0 −2]. Their component along it makes up 96% of their squared length, with each direction of k weighted by its splitting squared. Rashba's pattern makes up 64% of the spins' squared length, with the same weights.", "Spins at the conduction edge: the band's two branches lie within 1 meV of each other. Near the zone-boundary point k = (0.5, 0, −0.5) they have no splitting that is linear in k, or one with a coefficient under 0.05 eV Å."]}, "run_times": {"this_property": ["r²SCAN single point, 2 runs (64 atoms): 7 s (18 k-points) and 15 s (75 k-points) on 16 vCPUs (AMD EPYC).", "r²SCAN single point with band energies, 2 runs (64 atoms, 18 k-points): 16 s (bands at 38 k-points) and 23 s (bands at 68 k-points) on 16 vCPUs (AMD EPYC).", "r²SCAN+SOC single point with band energies (64 atoms, 18 k-points, with a search for the band edges over many further k-points): 2.5 min on 16 vCPUs (AMD EPYC).", "Together these used 57 vCPU-minutes."]}}